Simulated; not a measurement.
{"formula": "Ba2CoGe2O7", "space_group": "P-42_1m", "property": "dielectric response", "method": {"name": "r²SCAN+U (U = 2.3 eV on Co) finite displacements for the vibrations and the Born charges, by forces and Berry phases, and HSE06 perturbation theory for the electronic permittivity, at 0 K, in its magnetic order", "program": "dft", "known_error": "In our tests of this method on magnetic insulators in which HSE06 gave a value, most of them with a U, the electronic permittivity was typically 5% from the measured one (12 crystals, whose mean errors reached 10%), and the static one typically 7% (15, many measured at room temperature, whose mean errors reached 21%)."}, "notes": ["Perturbation theory here doesn't take r²SCAN with spin, so the electronic permittivity is HSE06's, on the same structure.", "The indices and the reflectance, at normal incidence, hold well below the gap and above the vibrations, and the polarisability is by Clausius and Mossotti's relation. A single permittivity is a mean over directions, and the single index and the reflectance follow from the mean electronic permittivity. The principal indices are listed lowest first, and the birefringence is their spread.", "Tensors have x along a and y in the plane of a and b, and a Born tensor is that of the atom at its site's listed position, with a row for each direction of the field. An element's sites are numbered in the structure's order.", "The listed frequencies are harmonic, at Γ and transverse, with each degenerate set given once. Stability away from Γ wasn't calculated.", "The static permittivity is for a cell that keeps its shape, so it leaves out any part from a piezoelectric strain.", "The remaining notes are on the crystal's structure and ground state.", "In our tests on oxides, the gap in r²SCAN with a U missed measured ones by 0.5 eV on average, and was about as often too wide as too narrow.", "r²SCAN+U can choose the wrong magnetic order, or give one to a crystal that really has none."], "structure": {"cell": {"a": 8.398, "c": 5.564}, "sites": [["Ba", "4e", 0.1653, 0.6653, 0.4923], ["Co", "2a", 0, 0, 0], ["Ge", "4e", 0.3592, 0.8592, 0.0397], ["O", "2c", 0, 0.5, 0.8411], ["O", "4e", 0.3616, 0.8616, 0.7297], ["O", "8f", 0.0795, 0.1843, 0.8123]], "relaxed_in": "r²SCAN+U (U = 2.3 eV on Co)", "starting_structure": "a measured one from the Crystallography Open Database"}, "values": {"static_permittivity": 8.84, "electronic_permittivity": 3.05, "ionic_permittivity": 5.79, "refractive_index": 1.75, "principal_refractive_indices": [1.743, 1.746, 1.746], "birefringence": 0.004, "reflectance_below_the_gap": 0.074, "electronic_polarisability_Å3_per_formula_unit": 19.0, "static_permittivity_tensor": [[9.4, 0, 0], [0, 9.4, 0], [0, 0, 7.71]], "electronic_permittivity_tensor": [[3.05, 0, 0], [0, 3.05, 0], [0, 0, 3.04]], "born_charges_e": [{"site": "Ba", "mean": 2.66, "tensor": [[2.55, 0.34, -0.11], [0.34, 2.55, -0.11], [-0.02, -0.02, 2.87]]}, {"site": "Co", "mean": 2.12, "tensor": [[2.51, -0.01, 0], [0.01, 2.51, 0], [0, 0, 1.34]]}, {"site": "Ge", "mean": 3.05, "tensor": [[3.08, 0.03, 0.02], [0.03, 3.08, 0.02], [-0.01, -0.01, 2.99]]}, {"site": "O1", "mean": -2.1, "tensor": [[-2.29, 0.85, 0], [0.85, -2.29, 0], [0, 0, -1.73]]}, {"site": "O2", "mean": -1.88, "tensor": [[-1.64, -0.13, -0.04], [-0.13, -1.64, -0.04], [-0.01, -0.01, -2.35]]}, {"site": "O3", "mean": -1.92, "tensor": [[-1.73, -0.29, 0.14], [-0.37, -2.37, -0.03], [0.12, 0.03, -1.66]]}], "infrared_active_frequencies_cm-1": [66, 92, 103, 111, 128, 147, 151, 157, 177, 180, 222, 224, 250, 273, 273, 307, 391, 405, 413, 461, 467, 487, 686, 690, 752, 759, 763, 838], "permittivity_that_each_adds": [0.02, 0.65, 0.69, 0.01, 0.73, 0.04, 0.04, 0.28, 0.38, 0.35, 0.24, 0.01, 0.03, 0.05, 0.01, 1.38, 0.05, 0.02, 0.06, 0.05, 0.0, 0.2, 0.28, 0.06, 0.0, 0.0, 0.13, 0.03], "other_optical_frequencies_cm-1": [53, 87, 90, 106, 122, 122, 125, 146, 202, 208, 225, 241, 297, 299, 358, 398, 427, 441, 500, 701, 759, 765, 776], "highest_polar_longitudinal_frequency_cm-1": 848}, "measured": ["Measured: static permittivity 12 (in the basal plane, low-temperature THz transmission).", "Measured: static permittivity 8 (along c, low-temperature THz transmission)."], "ground_state": {"method": "r²SCAN+U", "program": "dft", "energy_above_hull_meV_per_atom": 0, "magnetic_order": "antiferromagnetic"}, "notes_on_the_results": {"notes": ["Of the 5.79 that the ions add to the mean permittivity, 1.38 comes from the vibration at 307 cm⁻¹ (kinetic energy 76% O and 23% Ge), 0.73 from that at 128 cm⁻¹ (53% Ba, 30% Co and 15% O) and 0.69 from that at 103 cm⁻¹ (41% Ba, 24% O, 20% Ge and 16% Co). The lowest vibration that adds 0.1 or more is at 92 cm⁻¹ (66% Ba and 18% Ge), and adds 0.65. The polar vibrations' mean frequency, weighted by what each adds and taken over inverse squares, is 152 cm⁻¹.", "The lowest optical vibration's kinetic energy is 93% Ba, and the highest one's 96% O.", "For comparison, the crystal was relaxed again and calculated wholly in PBEsol, with a U of 3.32 eV on Co. Its volume there is 1.6% smaller. That gives a mean electronic permittivity of 3.49 and a static one of 9.84, with the lowest vibration at 52 cm⁻¹. That relaxation, and any run in PBEsol with phonons or Berry phases, count in this record's times, but not in its values."]}, "run_times": {"this_property": ["r²SCAN+U finite-difference Γ-point phonons with their ground state (24 atoms, 54 k-points, spin-polarised): 37 min on 16 vCPUs (AMD EPYC).", "r²SCAN+U single point with Berry-phase polarisation, 24 runs (24 atoms, 96 k-points, spin-polarised): 1.9 to 4.0 min each on 16 vCPUs (AMD EPYC), summing to 73 min.", "HSE06 single point (24 atoms, 16 k-points, spin-polarised): 3.4 min on 16 vCPUs (AMD EPYC).", "HSE06 DFPT permittivity and Born charges with their ground state (24 atoms, 16 k-points, spin-polarised): 14 min on 32 vCPUs (AMD EPYC).", "PBEsol+U single point, 4 runs (24 atoms, spin-polarised): from 16 s (16 k-points, light settings) to 21 s (24 k-points) on 4 vCPUs (AMD EPYC), summing to 76 s.", "PBEsol+U single point (24 atoms, 175 k-points, spin-polarised): 33 s on 16 vCPUs (AMD EPYC).", "PBEsol+U search for the lowest filling of the orbitals, 2 runs (24 atoms, 8 k-points, spin-polarised, light settings): 16 to 44 s each on 4 vCPUs (AMD EPYC).", "PBEsol+U relaxation (24 atoms, 24 k-points, spin-polarised, 6 steps): 21 s on 16 vCPUs (AMD EPYC).", "PBEsol+U single point with band energies, 2 runs (24 atoms, 175 k-points, spin-polarised): 31 s (bands at 15 k-points) and 33 s (bands at 27 k-points) on 16 vCPUs (AMD EPYC).", "PBEsol+U DFPT Γ-point phonons, permittivity and Born charges with their ground state (24 atoms, 54 k-points, 96-point k-mesh for the field's response in a reduced basis, spin-polarised): 58 min on 16 vCPUs (AMD EPYC).", "Together these used 54 vCPU-hours."]}}